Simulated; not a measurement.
{"formula": "Pb3RuO7", "space_group": "Cmmm", "property": "Mössbauer parameters", "of": {"nucleus": "99Ru"}, "method": {"name": "r²SCAN", "program": "dft", "known_error": "In our tests its isomer shifts missed 11 measured ones by 0.06 mm/s on average, of a range of 1.9."}, "notes": ["The parameters are for atoms at rest. Velocities are for the γ ray of 89.4 keV. The coupling is eQVzz, for the excited level's tabulated quadrupole moment Q of +231 mb (Stone, IAEA, INDC(NDS)-0833, 2021).", "The hyperfine field rests on the calculated magnetic order, leaves out its orbital and dipolar parts, which can be as large, and isn't given as a value. In our tests on two oxides, with parallel spins, it was 0.9 and 2.9 times the measured one.", "The isomer shift is against Ru metal, from the density at the nucleus by a straight line that is fitted to the measured shifts of 11 sites. Four of those are complex ions, which we calculated in salts of our own choice. We haven't compared this nucleus's calculated couplings with measured ones.", "Spin–orbit coupling is left out, which can move the gradients at and beside Pb. In our tests it moved some heavy elements' by next to nothing, and Bi's in Bi₂Se₃ by over half.", "The gradients are those of the magnetic state, whose order, uneven filling of the orbitals or slight distortion can give a site a gradient or an asymmetry that the structure's symmetry forbids.", "The gradient at Ru depends on how its open d shell is filled, which spin–orbit coupling, left out here, can change. In our tests on four salts of Fe with nearly degenerate d orbitals, the splittings were mostly 1.6 to 3 times too large.", "The remaining notes are on the crystal's structure and ground state.", "Without a U, r²SCAN can turn an insulating oxide or halide with moments into a metal.", "The magnetic orders were compared without spin–orbit coupling, which is strong on Ru, and can change which is lowest.", "r²SCAN can give a metal moments that are too large, or that the real one lacks, and can choose the wrong order."], "values": {"sites": {"Ru": {"isomer_shift_mm_per_s": -0.03, "quadrupole_coupling_mm_per_s": -0.46, "Vzz_1e21_V_per_m2": -5.98, "asymmetry": 0.14, "Vzz_axis": "along c (towards a neighbouring O)", "contact_hyperfine_field_T": null}}}, "structure": {"cell": {"a": 7.685, "b": 10.806, "c": 3.687}, "sites": [["Pb", "2a", 0, 0, 0], ["Pb", "4f", 0.25, 0.25, 0.5], ["Ru", "2b", 0.5, 0, 0], ["O", "2c", 0.5, 0, 0.5], ["O", "4j", 0, 0.1601, 0.5], ["O", "8p", 0.1897, 0.373, 0]], "relaxed_in": "r²SCAN", "starting_structure": "a calculated one from the Alexandria database"}, "ground_state": {"method": "r²SCAN", "program": "dft", "energy_above_hull_meV_per_atom": 21, "magnetic_order": "antiferromagnetic"}, "notes_on_the_results": {"notes": ["At Ru the calculation gives a contact hyperfine field of size 31.1 T.", "By Löwdin's projections, Ru's d orbitals hold 6.06 electrons, and dxy + dx²−y² − (dxz + dyz)/2 − dz² is +0.13, with z along the axis of Vzz. These counts move charge from anions to cations, so they compare only between sites with like neighbours, and to about 0.03 electron. A positive imbalance makes Vzz more positive, but uneven p orbitals, which aren't counted, often outweigh it."]}, "run_times": {"this_property": ["r²SCAN single point with electric field gradients, 2 runs (22 atoms, spin-polarised): 58 s (320 k-points) and 79 s (675 k-points) on 16 vCPUs (AMD EPYC).", "r²SCAN single point (22 atoms, 320 k-points, spin-polarised): 69 s on 16 vCPUs (Intel Xeon).", "Together these used 55 vCPU-minutes."]}}